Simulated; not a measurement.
{"material": "amorphous SiO₂/largely crystalline HfO₂ with an oxide layer of 75% Dy and 25% Tl", "family": "dipole layers between amorphous silica and largely crystalline hafnia", "design": {"dopant": "Tl", "codopant": "Dy", "share": 75}, "added_cations_1e14_per_cm2": {"Dy": 5.44, "Tl": 1.81}, "method": "Learned potentials made this structure. NEP89 quenched the two films, and PET-MAD relaxed them, and then, with every mass set to 25 u, melted the middle of the stack at 5000 K, held it at 3200 K for 4.5 ps, cooled it to 1400 K in 9 ps and then to 100 K, and relaxed it. r²SCAN in our DFT code at 500 eV (PAW, Γ point, dipole correction) then relaxed it for up to 12 steps, towards 0.12 eV/Å. Atoms tagged 0 stayed where the potentials put them, and those tagged 2 moved as one body. The undoped stacks' and crystalline oxides' values were calculated beforehand in our DFT code, with the same PAW files. A threshold shift is the vacuum step of a blank, which is the same stack with a layer of HfO₂, less this stack's. The learned potential is poor for open 4f shells, so it melted Y in place of Dy, and only the DFT relaxation tells the two apart. There Dy is trivalent, with its 4f electrons held in the core, so their levels are left out of the gap.", "check_against_measurements": "This method missed its check: for six elements, differences between mean shifts were 0.32 V off, where 0.25 was allowed and predicting no change gives 0.44. That supports a large change's direction, and not its size. The other quantities are unchecked. Measured with Dy alone, in other stacks: about −0.25 V from a 1 nm cap, of which an unknown share reached the interface (Van Elshocht et al., Journal of Vacuum Science and Technology B 27, 209, 2009). No measured shift was compared for Tl.", "limits": "There is no silicon channel, gate metal or fixed charge, and the layer was put at the interface by hand. The potentials have no explicit long-range electrostatics. PET-MAD's energies favour large dipoles more than r²SCAN's do, so it probably exaggerates differences between layers. The slab's free faces can set its gap. The melt's height is fixed by an assumed volume for each oxide, which the added thickness mostly repeats.", "note": "This is one small glass. Its step scatters from glass to glass by 0.6 to 1.2 V, depending on the layer, so only the mean of many is a prediction. A state's shares are as our DFT code divides it among the atoms, and another division would give other shares.", "caution": "Some of these results are doubtful; see the notes after them.", "zero_of_the_shifts": "The blank only adds HfO₂ to HfO₂, which should shift nothing, yet its vacuum step lies 0.26 ± 0.05 V from that of the stack with no layer, for an unknown cause. So the zero of these shifts is unsure by about that much, and those from the blank were mostly more negative than the measured ones.", "threshold_shift_of_all_cells_V": {"mean": -0.504, "standard_error": 0.078, "cells": 124, "mean_from_the_stack_with_no_layer": -0.222}, "r2SCAN": {"vacuum_step_hafnia_less_silica_eV": -0.019, "slab_gap_eV": 3.672, "highest_filled_state_shares": {"Si": 0.01, "O": 0.65, "Hf": 0.01, "Tl": 0.3, "Dy": 0.03}, "lowest_empty_state_shares": {"Si": 0.28, "O": 0.6, "Hf": 0.03, "Tl": 0.08, "Dy": 0.0}, "threshold_shift_V": -1.776, "largest_force_left_eV_per_angstrom": 0.104, "dopants": {"Dy": {"effective_coordination_number": 5.5, "oxygen_bond_angstrom": 2.26, "share_of_its_oxygens_on_Si": 0.23, "share_of_its_oxygens_on_Hf": 0.81}, "Tl": {"effective_coordination_number": 4.47, "oxygen_bond_angstrom": 2.741, "share_of_its_oxygens_on_Si": 0.73, "share_of_its_oxygens_on_Hf": 0.36}}, "Si_O_Si_bridges": 43, "oxygens_on_one_Si": 9, "O_O_bonds": 0}, "structure_from_the_learned_potentials": {"cell_angstrom": [10.5, 10.5, 29.0], "elements": "Si O O Si O O Si O O O O O O O O O O O Si Si O Si O O O O Si Si O O Si O O Si Si O Si O Si Si O O O O Si Si O O O O O O O Si Si O O O Si Si Si O O Si O O O Si O O O Si O O O O Hf O O O O Hf O O O O Hf O O O O O O Hf O Hf O O Hf O O O O Hf Hf Hf Hf Hf O Hf Hf Hf Hf O Hf Hf Hf O Hf O O O O Hf O Hf O O O O O O O O O O Hf O O Hf O Hf O O O O O Tl Dy Tl O O Dy O O O Dy Dy O Dy O Dy", "tags": "001001101000110110010000100110111011001001111000011011011100100101110101111211211112112222121222212212221121211121221122111221112212122211222112111111111111111111", "positions_angstrom": [[9.808, 4.388, 6.051], [6.827, 3.411, 7.845], [9.47, 7.103, 12.4], [0.954, 9.727, 6.498], [6.502, 7.398, 5.502], [4.914, 6.948, 9.933], [3.01, 4.5, 9.228], [2.878, 5.903, 8.407], [8.592, 7.6, 9.861], [0.759, 0.532, 5.513], [5.803, 4.938, 6.054], [9.678, 7.114, 7.506], [4.978, 6.206, 12.446], [6.934, 3.61, 12.539], [9.866, 4.404, 7.666], [2.934, 8.298, 9.243], [0.472, 1.045, 10.742], [4.779, 7.23, 7.339], [6.358, 0.833, 6.486], [9.425, 0.546, 11.009], [8.28, 4.0, 5.657], [10.03, 7.358, 5.943], [0.396, 3.266, 5.558], [7.738, 0.859, 7.385], [6.059, 4.774, 10.217], [0.888, 8.255, 5.817], [6.811, 3.658, 6.248], [9.615, 8.024, 11.09], [2.398, 9.864, 11.256], [4.859, 0.7, 7.202], [10.46, 3.732, 8.978], [4.587, 8.789, 13.089], [6.063, 4.566, 14.989], [3.263, 0.778, 7.637], [5.883, 3.503, 9.207], [3.46, 4.869, 10.749], [3.914, 7.117, 8.682], [10.159, 9.804, 7.52], [6.875, 2.156, 11.785], [6.037, 6.415, 6.698], [4.265, 3.652, 8.664], [8.352, 5.425, 13.982], [6.332, 2.295, 10.207], [1.566, 3.751, 9.107], [4.904, 5.66, 10.927], [0.844, 1.93, 6.363], [7.196, 6.24, 7.856], [6.655, 10.052, 5.505], [10.175, 5.834, 5.376], [3.329, 6.879, 14.444], [9.611, 3.555, 10.232], [2.39, 1.992, 6.926], [0.61, 7.995, 10.445], [2.11, 0.896, 10.661], [7.415, 8.677, 5.9], [9.374, 9.55, 11.628], [2.812, 1.811, 11.734], [2.884, 0.942, 9.217], [9.21, 0.554, 8.032], [8.287, 7.394, 8.274], [3.89, 7.356, 12.998], [6.299, 2.237, 5.642], [8.869, 8.301, 5.255], [2.168, 8.344, 10.682], [10.222, 1.77, 7.563], [9.573, 7.641, 15.138], [8.439, 1.526, 11.824], [7.316, 4.131, 14.069], [7.6, 8.695, 7.542], [8.821, 0.403, 9.538], [2.43, 9.941, 7.166], [9.557, 6.525, 13.958], [2.668, 2.51, 16.615], [6.411, 2.469, 19.855], [6.306, 10.47, 19.975], [6.333, 8.863, 23.734], [4.707, 6.5, 19.638], [3.994, 7.869, 18.389], [2.835, 8.865, 23.735], [8.147, 0.127, 17.712], [9.91, 0.134, 15.563], [1.526, 6.649, 15.742], [4.887, 5.178, 18.036], [4.579, 6.46, 21.731], [0.323, 6.252, 17.386], [6.345, 5.192, 20.124], [4.578, 2.462, 23.307], [9.831, 6.424, 23.692], [1.081, 9.184, 21.922], [2.831, 3.611, 23.745], [1.159, 8.13, 19.164], [6.329, 1.169, 23.678], [7.792, 2.746, 17.453], [2.832, 10.3, 22.202], [1.074, 1.214, 21.722], [6.333, 10.3, 22.205], [4.577, 1.209, 21.722], [1.217, 0.34, 17.774], [9.832, 10.304, 22.208], [9.833, 8.867, 23.74], [6.289, 7.703, 19.719], [4.582, 9.182, 21.916], [8.082, 1.213, 21.726], [4.583, 7.716, 23.312], [2.552, 9.241, 18.346], [6.466, 3.87, 18.463], [1.079, 2.462, 23.312], [8.31, 1.444, 16.017], [6.326, 3.611, 23.735], [1.04, 6.168, 19.39], [8.186, 1.18, 19.54], [7.993, 6.586, 19.584], [8.084, 7.716, 23.313], [6.298, 0.878, 15.663], [6.33, 5.051, 22.211], [2.83, 5.051, 22.218], [4.482, 1.313, 16.269], [1.189, 4.079, 18.612], [1.082, 7.718, 23.317], [9.829, 1.172, 23.683], [10.319, 2.557, 16.292], [2.948, 10.426, 20.021], [6.084, 7.952, 16.216], [9.831, 5.054, 22.219], [8.085, 6.462, 21.73], [1.158, 1.157, 15.992], [9.798, 0.137, 20.12], [8.489, 8.05, 18.404], [8.082, 3.936, 21.925], [8.085, 9.185, 21.92], [9.771, 5.538, 20.033], [2.832, 6.423, 23.688], [3.121, 2.6, 19.609], [2.827, 1.169, 23.673], [1.08, 3.938, 21.93], [6.334, 6.42, 23.683], [3.091, 3.908, 17.998], [9.512, 2.669, 19.371], [4.577, 3.933, 21.92], [8.079, 2.465, 23.312], [9.829, 3.613, 23.744], [4.66, 1.285, 19.607], [7.839, 5.319, 18.032], [1.077, 6.465, 21.734], [5.893, 1.148, 12.537], [1.692, 8.532, 16.484], [4.932, 2.644, 17.746], [0.057, 3.456, 12.66], [9.933, 8.839, 17.033], [7.046, 9.01, 14.167], [2.704, 7.386, 11.859], [2.829, 5.441, 16.593], [9.691, 4.128, 17.682], [0.498, 5.788, 14.205], [8.164, 2.877, 14.642], [2.896, 5.499, 19.965], [6.423, 9.093, 18.025], [0.978, 1.744, 19.617], [3.06, 0.678, 14.916], [3.983, 0.358, 12.901], [4.365, 0.054, 17.788], [4.961, 6.184, 15.923]]}, "structure_after_r2SCAN": {"cell_angstrom": [10.5, 10.5, 29.0], "elements": "Si O O Si O O Si O O O O O O O O O O O Si Si O Si O O O O Si Si O O Si O O Si Si O Si O Si Si O O O O Si Si O O O O O O O Si Si O O O Si Si Si O O Si O O O Si O O O Si O O O O Hf O O O O Hf O O O O Hf O O O O O O Hf O Hf O O Hf O O O O Hf Hf Hf Hf Hf O Hf Hf Hf Hf O Hf Hf Hf O Hf O O O O Hf O Hf O O O O O O O O O O Hf O O Hf O Hf O O O O O Tl Dy Tl O O Dy O O O Dy Dy O Dy O Dy", "tags": "001001101000110110010000100110111011001001111000011011011100100101110101111211211112112222121222212212221121211121221122111221112212122211222112111111111111111111", "positions_angstrom": [[9.808, 4.388, 6.051], [6.827, 3.411, 7.845], [9.63, 7.034, 12.301], [0.954, 9.727, 6.498], [6.502, 7.398, 5.502], [4.935, 6.918, 9.905], [3.014, 4.5, 9.23], [2.878, 5.903, 8.407], [8.604, 7.602, 9.852], [0.759, 0.532, 5.513], [5.803, 4.938, 6.054], [9.678, 7.114, 7.506], [5.083, 6.157, 12.386], [7.1, 3.619, 12.469], [9.866, 4.404, 7.666], [2.987, 8.332, 9.21], [0.476, 1.046, 10.583], [4.779, 7.23, 7.339], [6.358, 0.833, 6.486], [9.469, 0.506, 10.956], [8.28, 4.0, 5.657], [10.03, 7.358, 5.943], [0.396, 3.266, 5.558], [7.738, 0.859, 7.385], [6.109, 4.752, 10.176], [0.888, 8.255, 5.817], [6.811, 3.658, 6.248], [9.695, 7.993, 11.029], [2.366, 9.853, 11.198], [4.859, 0.7, 7.202], [10.462, 3.847, 9.035], [4.73, 8.741, 12.846], [6.308, 4.396, 14.947], [3.263, 0.778, 7.637], [5.891, 3.479, 9.196], [3.497, 4.854, 10.74], [3.914, 7.117, 8.682], [10.159, 9.804, 7.52], [6.982, 2.169, 11.745], [6.037, 6.415, 6.698], [4.265, 3.652, 8.664], [8.527, 5.397, 13.918], [6.375, 2.276, 10.181], [1.57, 3.766, 9.086], [4.957, 5.622, 10.883], [0.844, 1.93, 6.363], [7.196, 6.24, 7.856], [6.655, 10.052, 5.505], [10.175, 5.834, 5.376], [3.496, 6.835, 14.304], [9.64, 3.709, 10.307], [2.39, 1.992, 6.926], [0.659, 7.945, 10.318], [2.098, 0.892, 10.618], [7.415, 8.677, 5.9], [9.511, 9.518, 11.583], [2.783, 1.794, 11.71], [2.938, 0.946, 9.214], [9.21, 0.554, 8.032], [8.287, 7.394, 8.274], [4.0, 7.333, 12.867], [6.299, 2.237, 5.642], [8.869, 8.301, 5.255], [2.191, 8.331, 10.63], [10.222, 1.77, 7.563], [10.054, 7.474, 15.0], [8.51, 1.493, 11.771], [7.559, 4.059, 13.999], [7.6, 8.695, 7.542], [8.788, 0.334, 9.521], [2.43, 9.941, 7.166], [9.808, 6.395, 13.82], [3.065, 2.285, 16.273], [6.785, 2.243, 19.53], [6.727, 10.228, 19.607], [6.743, 8.582, 23.378], [5.104, 6.248, 19.3], [4.402, 7.583, 17.982], [3.245, 8.585, 23.38], [8.603, -0.138, 17.363], [10.306, -0.056, 15.225], [1.722, 6.461, 15.514], [5.248, 4.936, 17.705], [4.99, 6.179, 21.376], [0.628, 6.001, 17.161], [6.733, 4.938, 19.765], [4.988, 2.181, 22.952], [10.241, 6.143, 23.337], [1.492, 8.904, 21.567], [3.241, 3.33, 23.39], [1.595, 7.881, 18.859], [6.739, 0.888, 23.323], [8.235, 2.418, 17.269], [3.242, 10.019, 21.847], [1.484, 0.934, 21.367], [6.744, 10.02, 21.85], [4.987, 0.929, 21.366], [1.596, 0.099, 17.458], [10.243, 10.023, 21.853], [10.243, 8.587, 23.385], [6.681, 7.446, 19.367], [4.992, 8.902, 21.561], [8.492, 0.932, 21.371], [4.993, 7.435, 22.957], [2.977, 8.981, 18.006], [6.839, 3.626, 18.113], [1.489, 2.181, 22.957], [8.719, 1.229, 15.724], [6.736, 3.33, 23.38], [1.445, 5.916, 19.094], [8.6, 0.967, 19.203], [8.388, 6.322, 19.237], [8.494, 7.436, 22.958], [6.732, 0.646, 15.371], [6.74, 4.77, 21.856], [3.24, 4.771, 21.862], [4.897, 1.074, 15.953], [1.594, 3.814, 18.324], [1.492, 7.438, 22.962], [10.24, 0.891, 23.328], [10.712, 2.349, 15.984], [3.36, 10.163, 19.675], [6.373, 7.814, 15.865], [10.242, 4.773, 21.863], [8.495, 6.182, 21.375], [1.55, 0.934, 15.683], [10.191, -0.144, 19.732], [8.85, 7.8, 18.072], [8.492, 3.656, 21.57], [8.496, 8.904, 21.565], [10.162, 5.272, 19.688], [3.242, 6.142, 23.333], [3.542, 2.346, 19.257], [3.238, 0.888, 23.318], [1.491, 3.657, 21.575], [6.745, 6.14, 23.328], [3.469, 3.676, 17.659], [9.952, 2.438, 19.145], [4.987, 3.653, 21.565], [8.49, 2.184, 22.957], [10.239, 3.332, 23.389], [5.066, 1.034, 19.272], [8.224, 5.058, 17.688], [1.488, 6.184, 21.379], [5.991, 1.196, 12.524], [2.033, 8.318, 16.233], [5.335, 2.396, 17.391], [0.343, 3.276, 12.845], [10.344, 8.771, 16.904], [7.235, 8.832, 13.879], [2.758, 7.366, 11.783], [3.075, 5.25, 16.345], [10.087, 3.875, 17.448], [0.708, 5.546, 13.932], [8.484, 2.823, 14.489], [3.306, 5.241, 19.629], [6.846, 8.862, 17.711], [1.41, 1.499, 19.294], [3.399, 0.413, 14.667], [4.122, 0.292, 12.652], [4.768, -0.194, 17.449], [5.167, 6.084, 15.727]]}, "notes_on_the_results": {"known_limit": "Where our DFT code holds a lanthanide's 4f shell in the core, it uses pslibrary's PAW files with an added f projector. That projector was set by agreement with VASP, so a repeat in VASP isn't wholly independent. "}, "run_times": ["melt and quench of 2 cells with the learned potential PET-MAD, 64 runs (162 atoms): 2,609 to 7,715 s each on 4 vCPUs (AMD EPYC, Intel Xeon).", "r²SCAN relaxation in our DFT code, 124 runs (162 atoms): 99 to 851 s each on 16 vCPUs (AMD EPYC, Intel Xeon).", "HSE06 single point in our DFT code, 4 runs (162 atoms): 441 to 795 s each on 16 vCPUs (AMD EPYC, Intel Xeon)."]}